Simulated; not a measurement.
{"material": "I4₁md NbP(101) on P6₃/mcm Sc₅Si₃(0001)", "family": "joints between two conductors", "design": {"substrate": "Sc5Si3", "film": "NbP", "fit": 1}, "method": "One abrupt interface between two stoichiometric slabs in vacuum, at 0 K, with the film strained to the substrate. Indices are on the axes of each space group's standard setting. Each crystal was relaxed beforehand in r²SCAN+rVV10 in VASP. The learned potential PET-MAD ranked its faces and endings, and with D3 chose the arrangement, and but for magnetic metals and some other magnets set the film's thinning and inner displacements and each slab's far face, which DFT holds as they are. r²SCAN+rVV10 in our DFT code (PAW, 480 eV, dipole correction) relaxed up to 6 Å on each side of the interface, and the same atoms of each slab alone, for up to three pairs of endings. The values are those of the pair with the highest work of separation less the cost of its two cuts, which is the potential's less what the bare slabs gain in DFT. That pair's bare film is then compared, by its shape, with a table, made once beforehand, of the substrates that this library's calculations relaxed for the same cut of its face. Here the most like of them lies clearly above the lowest in a cell that tiles this one, of those with no more paired anions. So the film is also started from that lowest slab, strained to fit, and relaxed and run in the same way as the search's. It ends 0.32 J/m² lower, so the work of separation, the film's bare levels and the contact potential are that film's.", "check_against_measurements": {"summary": "The works were compared with published values for 30 pairs. The 6 pairs of solid elements, whose values rest on estimated surface energies, were 0.27 J/m² off (root mean square), but the 24 of a metal on a carbide, nitride or boride, mostly measured as liquid drops and then raised by 28% (the median by which the solid metals' calculated surface energies exceed their liquids' measured surface tensions), were 1.3 J/m² too high on average, and their differences hardly beat predicting none (1.15 against 1.26 J/m²). The work functions of 41 faces, nearly all of elements, were 0.31 eV off, and 0.11 eV too low on average. Works between other compounds, and the distance, are unchecked. About a fifth of the library was added after this comparison: most of its magnets, ordered alloys and semimetals, every crystal of over 24 atoms, and those with Pr, Nd or a noble gas.", "properties": {"work of separation": {"bar": "missed, with an error in a change of 1.18 J/m², against a bar of 0.45 and 1.44 for predicting no change", "least_change_taken_as_resolved": "1.45 J/m²"}, "contact potential": {"bar": "missed, with an error in a change of 0.41 eV, against a bar of 0.30 and 0.82 for predicting no change", "least_change_taken_as_resolved": "0.45 eV"}}}, "warnings": ["Nothing tests how far the two crystals would react in time, or whether this interface could be grown. Other faces, endings or oxygen contents can give very different values."], "caution": "Some of these results are doubtful; see the notes after them.", "substrate": {"formula": "Sc5Si3", "space_group": "P6_3/mcm", "lattice_lengths_A": [7.882, 7.882, 5.826], "face": "(0001)", "cells_in_the_ending": 1, "outer_planes_before_relaxing": "Sc₂, Sc₃Si₃ at 1.5 Å, Sc₂ at 2.9 Å", "on_the_relaxed_bare_face": "each element's outermost atom lies at a depth of 0.0 Å for Sc and 1.3 Å for Si", "bare_work_function_eV": 2.47}, "film": {"formula": "NbP", "space_group": "I4_1md", "lattice_lengths_A": [3.334, 3.334, 11.399], "face": "(101)", "cells_in_the_ending": 1, "outer_planes_before_relaxing": "P, P at 0.8 Å, Nb at 1.3 Å, Nb at 2.1 Å", "on_the_relaxed_bare_face": "each element's outermost atom lies at a depth of 0.0 Å for P and 1.2 Å for Nb", "note": "The lattice lengths are the unstrained crystal's, and the bare levels the strained film's.", "bare_work_function_eV": 5.27}, "fit": "8 cells of NbP(101) on 3 of Sc₅Si₃(0001), with [1-2-1] along [1-100], in 161.4 Å² and 224 atoms; the film is strained by +2.4% and −0.4% in the plane and −0.7% along its normal", "values": {"work_of_separation_J_per_m2": 2.95, "shortest_distance_across_A": 2.36, "contact_potential_eV": 2.8}, "standard_errors": {}, "definitions": {"work_of_separation_J_per_m2": "The energy to part the interface into two relaxed slabs, with the film still strained.", "shortest_distance_across_A": "The shortest distance between an atom of the substrate and one of the film.", "contact_potential_eV": "The film's work function less the substrate's, on the bare faces that join."}, "search": ["the learned potential PET-MAD, with D3's dispersion, relaxed 96 placings of 6 pairs of endings, and has a work of separation of 3.42 J/m² for this one, against its own bare slabs", "Sc₅Si₃ ends, before relaxing and in one cell of its face, in Sc₂, Sc₃Si₃ at 1.5 Å, Sc₂ at 2.9 Å", "NbP ends, before relaxing and in one cell of its face, in P, P at 0.8 Å, Nb at 1.3 Å, Nb at 2.1 Å"], "other_endings": ["with Sc₅Si₃ ending in Sc₃Si₃, Sc₂ at 1.5 Å, Sc₃Si₃ at 2.9 Å and NbP ending in P, Nb at 0.5 Å, Nb at 1.3 Å, P at 2.4 Å, the search's own cells rank 0.40 J/m² behind in the same DFT, and that pair was taken no further", "with NbP ending in P, Nb at 0.5 Å, Nb at 1.3 Å, P at 2.4 Å, the search's own cells rank 0.69 J/m² behind in the same DFT, and that pair was taken no further"], "bonding": "shortest distance across 2.36 Å (P–Sc, the film's atom first); contacts within 1.17 times their covalent radii and 0.7 Å of both atoms' shortest: P–Sc 19.8 per nm² at 2.36–3.21 Å, Nb–Sc 1.2 per nm² at 2.77 Å", "structure": {"cell_A": [[0.0, 13.653, 0.0], [-11.823, -6.826, 0.0], [0.0, 0.0, 35.84]], "symbols": "Sc Sc Sc Si Si Si Sc Sc Sc Sc Sc Si Si Si Sc Sc Sc Sc Sc Si Si Si Sc Sc Sc Sc Sc Si Si Si Sc Sc Sc Sc Sc Si Si Si Sc Sc Sc Sc Sc Si Si Si Sc Sc Sc Sc Sc Si Si Si Sc Sc Sc Sc Sc Si Si Si Sc Sc Sc Sc Sc Si Si Si Sc Sc Sc Sc Sc Si Si Si Sc Sc Sc Sc Sc Si Si Si Sc Sc Sc Sc Sc Si Si Si Sc Sc Nb Nb P P Nb Nb P P Nb Nb P P Nb Nb P P Nb Nb P P Nb Nb P P Nb Nb P P Nb Nb P P Nb Nb P P Nb Nb P P Nb Nb P P Nb Nb P P Nb Nb P P Nb Nb P P Nb Nb P P Nb Nb P P Nb Nb P P Nb Nb P P Nb Nb P P Nb Nb P P Nb Nb P P Nb Nb P P Nb Nb P P Nb Nb P P Nb Nb P P Nb Nb P P Nb Nb P P Nb Nb P P Nb Nb P P Nb Nb P P Nb Nb P P Nb Nb P P", "substrate_atoms": 96, "positions_from_the_learned_potential_A": [[-1.03, 1.79, 6.69], [-9.76, 6.82, 6.69], [-4.97, 5.04, 6.7], [-10.34, 4.25, 6.73], [-2.98, 0.0, 6.74], [-6.39, 2.57, 6.72], [-3.94, 2.28, 7.88], [-7.88, 4.55, 7.88], [-10.85, 5.15, 9.47], [-5.88, 6.83, 9.47], [-6.91, 1.68, 9.46], [-9.43, 2.68, 9.44], [-4.79, 0.0, 9.44], [-5.49, 4.15, 9.45], [-7.89, 4.55, 10.88], [-3.94, 2.28, 10.88], [-0.95, 1.65, 12.31], [-9.91, 6.83, 12.35], [-4.88, 5.16, 12.31], [-10.26, 4.12, 12.21], [-3.11, -0.0, 12.28], [-6.33, 2.73, 12.53], [-3.93, 2.13, 13.8], [-8.05, 4.56, 13.79], [-10.9, 5.22, 16.39], [-5.82, 6.81, 15.03], [-6.93, 1.66, 15.46], [-9.51, 2.82, 15.39], [-4.76, -0.05, 15.24], [-5.54, 4.03, 14.91], [-7.69, 4.83, 16.59], [-3.69, 2.53, 16.72], [-4.97, 8.62, 6.69], [-1.88, 6.82, 6.69], [-8.91, -1.78, 6.7], [-2.45, 4.25, 6.73], [-6.92, 6.83, 6.74], [-10.33, -4.25, 6.72], [-7.89, -4.55, 7.88], [-0.0, 4.55, 7.88], [-2.97, 5.15, 9.47], [-9.82, 0.0, 9.47], [-10.85, -5.14, 9.46], [-1.55, 2.68, 9.44], [-8.73, 6.83, 9.44], [-9.43, -2.68, 9.45], [-0.0, 4.55, 10.88], [-7.88, -4.55, 10.88], [-4.89, 8.47, 12.23], [-2.02, 6.8, 12.31], [-8.83, -1.64, 12.39], [-2.37, 4.1, 12.42], [-7.05, 6.82, 12.33], [-10.27, -4.14, 12.29], [-7.97, -4.55, 13.75], [-11.7, -2.35, 13.8], [-3.02, 5.22, 15.2], [-9.8, 0.0, 15.45], [-10.83, -5.15, 15.46], [-1.57, 2.72, 14.95], [-8.71, 6.86, 15.09], [-9.4, -2.73, 15.24], [-0.35, 4.45, 16.72], [-7.37, 8.92, 16.69], [-8.92, 1.79, 6.69], [-5.82, -0.0, 6.69], [-1.03, 11.87, 6.7], [-6.39, -2.58, 6.73], [-10.86, 0.0, 6.74], [-2.45, 9.4, 6.72], [-0.0, 9.1, 7.88], [-3.94, 11.37, 7.88], [-6.91, -1.68, 9.47], [-1.94, 0.0, 9.47], [-2.97, 8.51, 9.46], [-5.49, 9.5, 9.44], [-0.85, 6.83, 9.44], [-1.55, 10.98, 9.45], [-3.94, -2.27, 10.88], [-0.0, 9.1, 10.88], [-8.85, 1.67, 12.39], [-5.99, 0.0, 12.39], [-0.96, 12.0, 12.35], [-6.32, -2.71, 12.42], [-11.02, 0.02, 12.52], [-2.38, 9.51, 12.33], [-11.75, 2.42, 13.8], [-3.9, -2.19, 13.75], [-6.91, -1.68, 15.39], [-1.95, -0.02, 15.47], [-2.99, 8.44, 15.03], [-5.47, 9.47, 14.77], [-0.73, 6.81, 14.93], [-1.58, 10.97, 15.09], [-4.03, 10.85, 16.69], [-0.35, 9.08, 16.6], [-8.42, 4.35, 29.15], [-6.68, 1.35, 28.46], [-6.16, 3.84, 28.22], [-4.59, 1.14, 27.12], [-7.85, 3.37, 26.23], [-6.28, 0.64, 25.34], [-5.72, 3.08, 24.86], [-4.09, 0.28, 24.06], [-7.38, 2.55, 23.0], [-5.77, -0.22, 22.21], [-5.21, 2.24, 21.68], [-8.11, 3.72, 20.93], [-6.95, 1.7, 19.94], [-6.8, 4.94, 19.19], [-4.86, 1.47, 18.6], [-7.53, 2.75, 17.86], [-1.03, 1.79, 29.15], [-11.12, 5.62, 28.46], [-10.59, -5.54, 28.22], [-9.03, 5.41, 27.12], [-0.46, 0.81, 26.23], [-10.71, 4.91, 25.34], [-10.15, 7.35, 24.86], [-8.53, 4.54, 24.06], [-11.81, 6.81, 23.0], [-10.23, 4.08, 22.21], [-9.66, 6.5, 21.63], [-0.67, 1.17, 20.95], [-11.36, 6.04, 19.77], [-11.37, -4.37, 19.14], [-9.21, 5.69, 18.49], [-0.26, 0.46, 17.61], [-5.47, 6.06, 29.15], [-3.73, 3.06, 28.46], [-3.2, 5.55, 28.22], [-1.64, 2.85, 27.12], [-4.89, 5.07, 26.23], [-3.32, 2.35, 25.34], [-2.76, 4.79, 24.86], [-1.14, 1.98, 24.06], [-4.42, 4.25, 23.0], [-2.83, 1.51, 22.22], [-2.28, 3.94, 21.63], [-5.08, 5.49, 20.9], [-4.0, 3.52, 19.8], [-3.87, 6.71, 18.96], [-1.86, 3.23, 18.46], [-4.79, 4.75, 17.54], [-9.9, -3.33, 29.15], [-8.16, 7.32, 28.46], [-7.63, -3.84, 28.22], [-6.07, 7.12, 27.12], [-9.33, -4.31, 26.23], [-7.75, 6.61, 25.34], [-7.2, 9.06, 24.86], [-5.57, 6.25, 24.06], [-8.86, 8.52, 23.0], [-7.27, 5.78, 22.19], [-6.7, 8.21, 21.61], [-9.56, -3.95, 20.9], [-8.42, 7.74, 19.77], [-8.36, -2.65, 19.07], [-6.28, 7.32, 18.35], [-9.46, -4.68, 17.79], [-2.51, 7.77, 29.15], [-0.77, 4.76, 28.46], [-0.24, 7.25, 28.22], [-10.51, -2.27, 27.12], [-1.94, 6.78, 26.23], [-0.36, 4.05, 25.34], [-11.63, -0.33, 24.86], [-10.01, -3.14, 24.06], [-1.47, 5.96, 23.0], [-11.71, -3.61, 22.22], [-11.15, -1.19, 21.68], [-2.22, 7.14, 20.9], [-1.04, 5.23, 19.8], [-0.87, 8.35, 19.2], [-10.66, -1.88, 18.6], [-1.71, 6.53, 17.54], [-6.95, -1.62, 29.15], [-5.2, 9.03, 28.46], [-4.68, -2.13, 28.22], [-3.12, 8.82, 27.12], [-6.37, -2.61, 26.23], [-4.8, 8.32, 25.34], [-4.24, 10.76, 24.86], [-2.62, 7.96, 24.06], [-5.9, 10.23, 23.0], [-4.33, 7.5, 22.19], [-3.76, 9.91, 21.61], [-6.58, -2.25, 20.86], [-5.44, 9.43, 19.71], [-5.35, -0.91, 19.07], [-3.19, 9.1, 18.35], [-6.27, -2.79, 17.76], [-11.38, 2.65, 29.15], [-9.64, -0.36, 28.46], [-9.11, 2.14, 28.22], [-7.55, -0.56, 27.12], [-10.81, 1.66, 26.23], [-9.23, -1.07, 25.34], [-8.67, 1.38, 24.86], [-7.05, -1.43, 24.06], [-10.33, 0.84, 23.0], [-8.74, -1.93, 22.21], [-8.16, 0.48, 21.77], [-10.99, 2.06, 20.93], [-9.82, 0.05, 19.94], [-9.75, 3.24, 19.05], [-7.75, -0.23, 18.28], [-10.44, 1.07, 17.86], [-3.99, 0.09, 29.15], [-2.25, 10.74, 28.46], [-1.72, -0.42, 28.22], [-0.16, 10.53, 27.12], [-3.42, -0.9, 26.23], [-1.84, 10.03, 25.34], [-1.28, 12.47, 24.86], [-11.48, 2.84, 24.06], [-2.94, 11.93, 23.0], [-1.36, 9.19, 22.19], [-0.8, 11.62, 21.63], [-3.62, -0.52, 20.9], [-2.49, 11.16, 19.77], [-2.35, 0.83, 19.14], [-0.32, 10.82, 18.49], [-3.05, -0.97, 17.79]], "relaxed_positions_A": [[-1.03, 1.79, 6.69], [-9.76, 6.82, 6.69], [-4.97, 5.04, 6.7], [-10.34, 4.25, 6.73], [-2.98, 0.0, 6.74], [-6.39, 2.57, 6.72], [-3.94, 2.28, 7.88], [-7.88, 4.55, 7.88], [-10.85, 5.15, 9.47], [-5.88, 6.83, 9.47], [-6.91, 1.68, 9.46], [-9.43, 2.68, 9.44], [-4.79, 0.0, 9.44], [-5.49, 4.15, 9.45], [-7.89, 4.55, 10.88], [-3.94, 2.28, 10.88], [-0.97, 1.68, 12.31], [-9.9, 6.83, 12.34], [-4.88, 5.16, 12.32], [-10.26, 4.12, 12.19], [-3.11, -0.02, 12.25], [-6.31, 2.73, 12.57], [-3.91, 2.08, 13.81], [-8.1, 4.51, 13.8], [-10.9, 5.23, 16.37], [-5.83, 6.79, 15.15], [-6.9, 1.64, 15.57], [-9.52, 2.83, 15.43], [-4.76, -0.06, 15.3], [-5.54, 3.98, 14.89], [-7.73, 4.8, 16.59], [-3.7, 2.53, 16.73], [-4.97, 8.62, 6.69], [-1.88, 6.82, 6.69], [-8.91, -1.78, 6.7], [-2.45, 4.25, 6.73], [-6.92, 6.83, 6.74], [-10.33, -4.25, 6.72], [-7.89, -4.55, 7.88], [-0.0, 4.55, 7.88], [-2.97, 5.15, 9.47], [-9.82, 0.0, 9.47], [-10.85, -5.14, 9.46], [-1.55, 2.68, 9.44], [-8.73, 6.83, 9.44], [-9.43, -2.68, 9.45], [-0.0, 4.55, 10.88], [-7.88, -4.55, 10.88], [-4.88, 8.46, 12.26], [-2.03, 6.81, 12.32], [-8.83, -1.66, 12.4], [-2.36, 4.09, 12.41], [-7.07, 6.81, 12.39], [-10.26, -4.14, 12.26], [-7.99, -4.53, 13.77], [-11.68, -2.4, 13.81], [-3.0, 5.18, 15.18], [-9.8, -0.03, 15.57], [-10.8, -5.15, 15.52], [-1.55, 2.68, 14.98], [-8.69, 6.85, 15.09], [-9.4, -2.74, 15.3], [-0.34, 4.46, 16.73], [-7.37, 8.93, 16.72], [-8.92, 1.79, 6.69], [-5.82, -0.0, 6.69], [-1.03, 11.87, 6.7], [-6.39, -2.58, 6.73], [-10.86, 0.0, 6.74], [-2.45, 9.4, 6.72], [-0.0, 9.1, 7.88], [-3.94, 11.37, 7.88], [-6.91, -1.68, 9.47], [-1.94, 0.0, 9.47], [-2.97, 8.51, 9.46], [-5.49, 9.5, 9.44], [-0.85, 6.83, 9.44], [-1.55, 10.98, 9.45], [-3.94, -2.27, 10.88], [-0.0, 9.1, 10.88], [-8.84, 1.67, 12.43], [-5.97, -0.01, 12.4], [-0.96, 11.98, 12.34], [-6.31, -2.72, 12.43], [-11.03, 0.0, 12.56], [-2.37, 9.53, 12.39], [-11.68, 2.44, 13.8], [-3.91, -2.17, 13.77], [-6.9, -1.7, 15.39], [-1.97, -0.05, 15.52], [-2.97, 8.44, 15.15], [-5.46, 9.46, 14.8], [-0.69, 6.79, 14.9], [-1.59, 10.95, 15.09], [-4.05, 10.85, 16.72], [-0.3, 9.1, 16.59], [-8.45, 4.4, 29.2], [-6.71, 1.39, 28.5], [-6.18, 3.88, 28.27], [-4.62, 1.18, 27.17], [-7.88, 3.41, 26.28], [-6.3, 0.68, 25.38], [-5.74, 3.12, 24.91], [-4.12, 0.32, 24.1], [-7.41, 2.59, 23.05], [-5.79, -0.19, 22.25], [-5.23, 2.27, 21.74], [-8.12, 3.76, 20.96], [-6.97, 1.74, 19.99], [-6.8, 4.97, 19.2], [-4.85, 1.52, 18.67], [-7.54, 2.76, 17.91], [-1.06, 1.84, 29.2], [-11.14, 5.66, 28.5], [-10.62, -5.5, 28.27], [-9.05, 5.45, 27.17], [-0.49, 0.85, 26.28], [-10.74, 4.95, 25.38], [-10.18, 7.39, 24.91], [-8.55, 4.58, 24.1], [-11.84, 6.85, 23.05], [-10.26, 4.12, 22.25], [-9.68, 6.53, 21.69], [-0.68, 1.19, 20.98], [-11.37, 6.05, 19.81], [-11.38, -4.35, 19.17], [-9.21, 5.69, 18.51], [-0.26, 0.44, 17.63], [-5.5, 6.1, 29.2], [-3.75, 3.1, 28.5], [-3.23, 5.59, 28.27], [-1.67, 2.89, 27.17], [-4.92, 5.11, 26.28], [-3.35, 2.39, 25.38], [-2.79, 4.83, 24.91], [-1.16, 2.02, 24.1], [-4.45, 4.29, 23.05], [-2.86, 1.55, 22.25], [-2.29, 3.98, 21.69], [-5.1, 5.52, 20.93], [-4.02, 3.56, 19.84], [-3.9, 6.76, 18.99], [-1.88, 3.25, 18.46], [-4.81, 4.83, 17.47], [-9.93, -3.28, 29.2], [-8.19, 7.36, 28.5], [-7.66, -3.8, 28.27], [-6.1, 7.16, 27.17], [-9.35, -4.27, 26.28], [-7.78, 6.65, 25.38], [-7.22, 9.1, 24.91], [-5.6, 6.29, 24.1], [-8.88, 8.56, 23.05], [-7.3, 5.82, 22.24], [-6.73, 8.25, 21.67], [-9.58, -3.92, 20.94], [-8.44, 7.76, 19.82], [-8.39, -2.62, 19.08], [-6.3, 7.35, 18.39], [-9.45, -4.66, 17.83], [-2.54, 7.81, 29.2], [-0.8, 4.8, 28.5], [-0.27, 7.3, 28.27], [-10.53, -2.23, 27.17], [-1.97, 6.82, 26.28], [-0.39, 4.09, 25.38], [-11.66, -0.29, 24.91], [-10.03, -3.1, 24.1], [-1.49, 6.0, 23.05], [-11.73, -3.58, 22.25], [-11.18, -1.16, 21.74], [-2.23, 7.18, 20.93], [-1.07, 5.26, 19.84], [-0.9, 8.38, 19.2], [-10.71, -1.87, 18.66], [-1.77, 6.58, 17.47], [-6.97, -1.58, 29.2], [-5.23, 9.07, 28.5], [-4.7, -2.09, 28.27], [-3.14, 8.86, 27.17], [-6.4, -2.57, 26.28], [-4.82, 8.36, 25.38], [-4.27, 10.8, 24.91], [-2.64, 8.0, 24.1], [-5.93, 10.27, 23.05], [-4.35, 7.54, 22.23], [-3.78, 9.95, 21.67], [-6.61, -2.21, 20.9], [-5.47, 9.47, 19.75], [-5.36, -0.87, 19.08], [-3.21, 9.13, 18.39], [-6.28, -2.78, 17.8], [-11.41, 2.69, 29.2], [-9.66, -0.32, 28.5], [-9.14, 2.18, 28.27], [-7.58, -0.52, 27.17], [-10.83, 1.7, 26.28], [-9.26, -1.03, 25.38], [-8.7, 1.42, 24.91], [-7.08, -1.39, 24.1], [-10.36, 0.88, 23.05], [-8.77, -1.9, 22.24], [-8.18, 0.52, 21.81], [-11.02, 2.09, 20.96], [-9.84, 0.08, 19.99], [-9.77, 3.27, 19.05], [-7.76, -0.21, 18.36], [-10.44, 1.09, 17.91], [-4.02, 0.13, 29.2], [-2.28, 10.78, 28.5], [-1.75, -0.38, 28.27], [-0.19, 10.57, 27.17], [-3.44, -0.86, 26.28], [-1.87, 10.07, 25.38], [-1.31, 12.51, 24.91], [-11.51, 2.88, 24.1], [-2.97, 11.97, 23.05], [-1.39, 9.23, 22.24], [-0.81, 11.65, 21.69], [-3.64, -0.49, 20.94], [-2.5, 11.18, 19.82], [-2.36, 0.85, 19.17], [-0.32, 10.82, 18.52], [-3.06, -0.97, 17.84]], "largest_force_eV_per_A": 0.025}, "notes_on_the_results": {"warnings": ["Alone, the slab of NbP has rearranged, moving an atom of P by 1.8 Å. Its bare levels are that slab's, and the work is measured against it.", "The joined cell is the search's own, and wasn't started again from the lower bare film, so it may not be the lowest. A lower one would have a higher work, and could have another line-up and dipole.", "The comparison with measurements had each search's own bare slabs and joined cell, so it doesn't test a work that is found this way."]}, "run_times": ["structure search with the learned potential PET-MAD and D3 (224 atoms): 775 s on 16 vCPUs (AMD EPYC).", "r²SCAN+rVV10 relaxation of a slab in our DFT code, 7 runs (96 to 224 atoms): 136 to 742 s each on 16 vCPUs (AMD EPYC, Intel Xeon).", "r²SCAN+rVV10 single point of a slab in our DFT code, 3 runs (224 atoms): 523 to 745 s each on 60 vCPUs (Intel Xeon).", "r²SCAN+rVV10 single point of a slab in our DFT code, 4 runs (96 to 128 atoms): 124 to 333 s each on 16 vCPUs (AMD EPYC, Intel Xeon).", "r²SCAN+rVV10 relaxation of the film that starts from the table's slab in our DFT code (128 atoms): 97 s on 16 vCPUs (Intel Xeon).", "r²SCAN+rVV10 single point of the film that starts from the table's slab in our DFT code (128 atoms): 376 s on 16 vCPUs (Intel Xeon)."]}